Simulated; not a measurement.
{"formula": "SrLa2Mn2O7", "space_group": "I4/mmm", "property": "magnetic ground state among collinear orders", "method": {"name": "r²SCAN+U (U = 1.7 eV on Mn)", "program": "dft", "known_error": "On oxides and halides with a U in our tests, it told rightly whether a magnet has a net moment or is an antiferromagnet in 158 of 184, missed measured ordered moments by 0.3 μB on average, and gave an order to 10 of 11 that really have none. Its competing phases and elements may have used one too. Put on one zero, their energies agreed within 0.13 meV per atom in nine of ten, but about one magnetic run in fifty ended in another state."}, "notes": ["The moments are spins alone, and a site's is that within a sphere whose radius is about 0.4 of its atom's shortest bond.", "The polarisation is averaged over about 0.1 eV."], "caution": "Some of these results are doubtful; see the notes after them.", "structure": {"cell": {"a": 3.895, "c": 20.612}, "sites": [["Sr", "2a", 0, 0, 0], ["La", "4e", 0, 0, 0.1808], ["Mn", "4e", 0, 0, 0.4044], ["O", "2b", 0, 0, 0.5], ["O", "4e", 0, 0, 0.2954], ["O", "8g", 0, 0.5, 0.1023]], "relaxed_in": "r²SCAN+U (U = 1.7 eV on Mn)", "starting_structure": "a guess, made by putting other elements into another crystal's structure, and relaxing or resizing it with learned potentials"}, "values": {"magnetic_order": "ferromagnetic", "kind_of_order_is_decided_in_this_method": false, "net_moment_μB_per_formula_unit": 8.0, "magnetisation_T": 0.6, "site_moments_μB": {"Mn": 3.45}, "spin_polarisation_at_fermi_level_percent": 100, "whole_band_gap_of_the_insulating_spin_eV": 3.62, "list_of_orders": [{"order": "parallel spins", "energy_meV_per_magnetic_atom": 0}, {"order": "spins opposed in none of the Mn–Mn pairs at 3.90 Å, none at 3.93 Å and all at 6.92 Å", "energy_meV_per_magnetic_atom": 0.4}, {"order": "spins opposed in half of the Mn–Mn pairs at 3.90 Å, none at 3.93 Å and half at 6.92 Å", "energy_meV_per_magnetic_atom": 121}, {"order": "spins opposed in none of the Mn–Mn pairs at 3.90 Å, all at 3.93 Å and none at 6.92 Å", "energy_meV_per_magnetic_atom": 126}, {"order": "spins opposed in all of the Mn–Mn pairs at 3.90 Å, all at 3.93 Å and half at 6.92 Å", "energy_meV_per_magnetic_atom": 343}]}, "ground_state": {"method": "r²SCAN+U", "program": "dft", "energy_above_hull_meV_per_atom": 5}, "notes_on_the_results": {"notes": ["By their coarse meshes of k-points, the list's energies can be several meV off.", "The magnetic order is undecided, since the lowest states are too close to rank with confidence. One of them has opposed spins and no net moment, and the values are for another. The pairs that O bridges at over 140° are Mn–O–Mn at 3.90 Å (172°) and 3.94 Å (180°).", "This is the lowest state found from eight collinear starts. The list's distances and energies, per Mn, are from rougher runs with fewer k-points, on the structure relaxed from parallel spins. With the two compared states relaxed and with the full k-points, the best other state lies 0.4 meV per Mn higher. The list leaves out further states, from +134 up.", "The Mn ions lie on a symmetry axis and, by a rough count from the net moment, may have their d level partly filled, and no run started from a Jahn–Teller distortion that alternates from ion to ion. So r²SCAN+U could have missed a gap that needs such a distortion, or an order of the orbitals or charges.", "The electrons with a U may settle in several states, and this is the lowest that a search found in this cell.", "It is a half-metal, with its gap in the minority spin.", "The crystal comes out as a metal with its U, which suits insulators: a U favours moments, and an order of charges or orbitals that would open a gap can be missed."]}}